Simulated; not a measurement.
{"formula": "K2BiCu3F12", "space_group": "C2/m", "property": "altermagnetism and spin splitting", "method": {"name": "r²SCAN+U (U = 3 eV on Cu)", "program": "dft", "known_error": "Its classing of a given order agreed with a second analysis for all 137 antiferromagnets in our tests, so it is as sure as the calculated order and structure."}, "notes": ["In the calculated order, spins are parallel out to 5.93 Å, and opposed in all of the Cu1–Cu2 pairs at 6.10 Å and in none of the Cu1–Cu1 pairs at 6.49 Å. An element's sites are numbered as they come in the structure. The real crystal's pattern can be another.", "The values leave out spin–orbit coupling.", "The remaining notes are on the crystal's structure and ground state.", "In our tests on five chlorides and bromides, the gap in r²SCAN with a U was up to 1.5 eV too narrow. We have tested no fluoride, whose gap may be several eV too narrow.", "r²SCAN+U can choose the wrong magnetic order, or give one to a crystal that really has none.", "Where Cu is beyond divalent, the gap and the moments can be false: r²SCAN with a U gave both to LaCuO₃, whose films are paramagnetic metals (Wang et al., arXiv:2504.07369, 2025).", "With a U, an order of the d orbitals can distort a crystal far more than it really does."], "values": {"is_altermagnet": false, "largest_spin_moment_within_a_sphere_μB": 1.21}, "structure": {"cell": {"a": 13.534, "b": 6.487, "c": 6.722, "beta": 118.98}, "sites": [["K", "4i", 0.3309, 0, 0.1089], ["Bi", "2a", 0, 0, 0], ["Cu", "2c", 0, 0, 0.5], ["Cu", "4f", 0.25, 0.25, 0.5], ["F", "4i", 0.1562, 0, 0.5962], ["F", "4i", 0.3279, 0, 0.5061], ["F", "8j", 0.0214, 0.1971, 0.7234], ["F", "8j", 0.1599, 0.2147, 0.1757]], "relaxed_in": "r²SCAN+U (U = 3 eV on Cu)", "starting_structure": "a calculated one from the Alexandria database"}, "ground_state": {"method": "r²SCAN+U", "program": "dft", "energy_above_hull_meV_per_atom": 32, "magnetic_order": "antiferromagnetic"}, "notes_on_the_results": {"notes": ["It isn't an altermagnet, since a translation takes one spin's atoms to the other's, which makes the two spins' bands the same at every k-point. None of the orders that were searched is one.", "The remaining notes are on the crystal's structure and ground state.", "The crystal's relaxation began in space group R-3m with 18 atoms in the primitive cell, and didn't keep that symmetry."]}}